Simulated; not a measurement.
{"formula": "EuTaO4", "space_group": "P2/c", "property": "band gap and magnetic moments under pressure", "method": {"name": "r²SCAN, from cells of slightly less and more volume with the shape and atoms relaxed, at 0 K", "program": "dft", "known_error": "In our tests of r²SCAN on nine mostly stiff crystals without moments, the gap's dE/d ln V was on average 1.0 eV from the measured one and its dE/dP 7 meV per GPa, though a soft crystal's error per GPa can be many times that, and those tests say nothing of a magnet's slopes."}, "notes": ["The slopes leave out spin–orbit coupling, which can change them.", "The remaining notes are on the crystal's structure and ground state.", "r²SCAN puts Eu's filled 4f levels too high, which narrows the gap of a compound of divalent Eu or closes it, and its volume can be 5% too small. It also binds trivalent Eu too weakly, by about 0.6 eV for each Eu atom beyond its usual error, in our test against measurement.", "Beside the open 4f shell of trivalent Ce, Eu or Yb, the gap in r²SCAN usually opens at the 4f levels, and was 4 to 8 times too narrow in our tests on five oxides.", "With spin–orbit coupling a gap in r²SCAN is usually too narrow, so it needn't be nearer the real one than the gap without.", "r²SCAN can choose the wrong magnetic order, or give one to a crystal that really has none."], "caution": "The crystal's structure or ground state is in some doubt; see the notes after the results.", "values": {"gap_slope_with_pressure_meV_per_GPa": 20.1, "gap_slope_with_log_volume_eV": -2.99, "least_direct_gap_slope_with_log_volume_eV": -2.18, "log_moment_slope_with_log_volume": 0.08, "hydrostatic_bulk_modulus_GPa": 149}, "structure": {"cell": {"a": 5.193, "b": 5.51, "c": 5.362, "beta": 96.54}, "sites": [["Eu", "2e", 0, 0.2358, 0.25], ["Ta", "2f", 0.5, 0.6925, 0.25], ["O", "4g", 0.2563, 0.0855, 0.6035], ["O", "4g", 0.2722, 0.4391, 0.9913]], "relaxed_in": "r²SCAN", "starting_structure": "a calculated one from the Materials Project"}, "ground_state": {"method": "r²SCAN", "program": "dft", "energy_above_hull_meV_per_atom": 0, "band_gap_eV": 0.78, "band_gap_with_spin_orbit_eV": 0.51, "magnetic_order": "antiferromagnetic", "kind_of_order_is_decided_in_this_method": false}, "notes_on_the_results": {"notes": ["With 2% less and more volume (steps of 0.02 in ln V), and the shape and atoms relaxed, in the same magnetic order, the pressure changes by +3.14 and −2.81 GPa, which is a bulk modulus of 149 GPa. Each 1% of volume changes a by 0.24%, b by 0.52% and c by 0.25%, and the angles too.", "The r²SCAN gap changes by +56 meV when squeezed and by −64 meV when stretched, so dE/d ln V is −2.99 eV and dE/dP is 20.1 meV per GPa.", "The least direct gap changes by +40 meV when squeezed and by −47 meV when stretched, so its dE/d ln V is −2.18 eV and its dE/dP is 14.7 meV per GPa.", "The integral of the spin density's size, which is 1.03 μB per atom, changes by −0.15% when squeezed and by +0.16% when stretched, so d ln m/d ln V is 0.08.", "The remaining notes are on the crystal's structure and ground state.", "Its Eu has a moment of about 6 μB, which marks it as trivalent, or nearly so. The real trivalent ion has no moment in its ground state, since its orbital moment, which is left out here, cancels its spin. r²SCAN also puts its one empty majority-spin 4f level at or just above the Fermi level, which closes any real gap or makes it far too narrow.", "The magnetic order is undecided, since the lowest states are too close to rank with confidence.", "The gap depends on the order: in r²SCAN and on the same k-points, another state, with a net moment of 6.0 μB per formula unit, has a gap that is 0.19 eV narrower."]}, "run_times": {"this_property": ["r²SCAN relaxation in a fixed cell, 9 runs (12 atoms, 240 k-points, spin-polarised): from 37 s (3 steps) to 57 s (6 steps) on 16 vCPUs (AMD EPYC), summing to 6.9 min.", "r²SCAN single point with band energies, 3 runs (12 atoms, 240 k-points, bands at 81 k-points, spin-polarised): 22 to 27 s each on 16 vCPUs (AMD EPYC), summing to 72 s.", "Together these used 2.2 vCPU-hours."]}}